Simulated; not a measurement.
{"formula": "Sr2MgPd3As4", "space_group": "P-4m2", "property": "relaxed structure and formation energy", "method": {"name": "r²SCAN", "program": "dft", "known_error": "On compounds other than oxides and halides in our tests, it missed measured formation enthalpies by 0.06 eV per atom and volumes by 1.6% on average. Its competing phases and elements may have used any of our builds. Put on one zero, their energies agreed within 0.13 meV per atom in nine of ten, but about one magnetic run in fifty ended in another state."}, "notes": ["A learned potential took the relaxation's first steps, and DFT finished it. No distortion of lower symmetry was looked for, except any that an order of spins or orbitals brings, so the crystal may be unstable against one.", "The hull is built from a list of measured and predicted phases of these elements, in the same method. Most of those were relaxed by a learned potential and then loosely by DFT, which in a few left the potential's cell as it was.", "In our tests the cohesive energies of 22 transition metals missed by 0.4 eV per atom on average, and a compound carries its elements' errors in proportion.", "The states at the Fermi level are averaged over about 0.1 eV.", "A label such as Pd1 counts that element's sites, in the structure's order.", "Our list of phases has no other structure of this formula, so none was compared."], "structure": {"cell": {"a": 4.411, "c": 10.594}, "sites": [["Sr", "2g", 0, 0.5, 0.2616], ["Mg", "1a", 0, 0, 0], ["Pd", "1b", 0.5, 0.5, 0], ["Pd", "2g", 0, 0.5, 0.6165], ["As", "1c", 0.5, 0.5, 0.5], ["As", "1d", 0, 0, 0.5], ["As", "2g", 0, 0.5, 0.8572]], "relaxed_in": "r²SCAN", "before_relaxation": {"source": "a calculated one from the Alexandria database", "space_group": "P-4m2", "cell": {"a": 4.41, "c": 10.804}, "sites": [["Sr", "2g", 0, 0.5, 0.2595], ["Mg", "1a", 0, 0, 0], ["Pd", "1b", 0.5, 0.5, 0], ["Pd", "2g", 0, 0.5, 0.621], ["As", "1c", 0.5, 0.5, 0.5], ["As", "1d", 0, 0, 0.5], ["As", "2g", 0, 0.5, 0.857]]}}, "values": {"formation_energy_eV_per_atom": -0.878, "energy_above_hull_meV_per_atom": 42, "cohesive_energy_eV_per_atom": 3.79, "band_gap_eV": 0.0, "states_at_fermi_level_per_eV_per_atom": 0.29, "unenhanced_sommerfeld_coefficient_mJ_per_K2_per_mol_of_atoms": 0.69, "density_g_per_cm3": 6.59, "volume_Å3_per_atom": 20.62, "magnetic_order": "none", "dimensions_of_bonding": 3, "is_polar": false, "nearest_neighbours_Å": {"Pd–As": 2.53, "Mg–As": 2.67, "Sr–As": 3.35}, "neighbours": {"Sr": "8 As (4 at 3.35 and 4 at 3.36 Å) and 4 Pd at 3.38 Å", "Mg": "4 As at 2.67 Å and 4 Pd at 3.12 Å [MgAs₄ tetrahedron]", "Pd1": "4 As at 2.67 Å and 4 Mg at 3.12 Å [PdAs₄ tetrahedron]", "Pd2": "5 As (4 at 2.53 and 1 at 2.55 Å) [distorted PdAs₅ square pyramid]", "As1 and As2": "4 Pd at 2.53 Å and 4 Sr at 3.35 Å", "As3": "3 Pd (1 at 2.55 and 2 at 2.67 Å), 2 Mg at 2.67 Å and 4 Sr at 3.36 Å"}, "shortest_distances_of_other_pairs_Å": {"Sr–Mg": 3.54, "Pd–Pd": 3.98}, "lowest_mixture_of_other_formulas": [{"formula": "Sr2Pd3As3", "space_group": "Immm", "share_of_atoms": 0.436, "formation_energy_eV_per_atom": -0.951, "structure_is_by_analogy": true}, {"formula": "SrMg2As2", "space_group": "P-3m1", "share_of_atoms": 0.25, "formation_energy_eV_per_atom": -1.161, "structure_is_from": "the Materials Project"}, {"formula": "SrPd3As2", "space_group": "C2/m", "share_of_atoms": 0.164, "formation_energy_eV_per_atom": -0.784, "structure_is_from": "Alexandria"}, {"formula": "SrPd4As6", "space_group": "C2/c", "share_of_atoms": 0.15, "formation_energy_eV_per_atom": -0.581, "structure_is_by_analogy": true}], "energy_above_that_mixture_meV_per_atom": 42}, "notes_on_the_results": {"notes": ["Through its 8 As, Sr shares faces with 4 Sr and 5 Pd, edges with 4 Sr, 2 Mg and 2 Pd, and corners with 4 Sr, 4 Mg and 8 Pd. Through its 4 As, Mg shares edges with 4 Sr and 4 Pd, and corners with 8 Sr, 4 Mg (Mg–As–Mg 111°) and 4 Pd. Through its 4 As, Pd1 shares edges with 4 Sr and 4 Mg, and corners with 8 Sr and 8 Pd (Pd–As–Pd 111 to 124°). Through its 5 As, Pd2 shares faces with 5 Sr, edges with 4 Pd, and corners with 4 Sr, 2 Mg and 6 Pd (Pd–As–Pd 122 to 124°).", "The formation energy is relative to fcc Sr (ferromagnetic in r²SCAN, unlike the real metal; the moments lower that metal by about 8 meV per Sr atom), hcp Mg, fcc Pd (ferromagnetic in r²SCAN, unlike the real metal; the moments lower that metal by about 10 meV per Pd atom) and black As (not its usual form).", "No lower state came from starting with parallel spins."]}, "run_times": {"relaxation_and_ground_state": ["The learned potential PET-MAD, first guess at the structure, which DFT may not use (10 atoms): 12 s on 4 vCPUs (AMD EPYC).", "r²SCAN single point, 5 runs (10 atoms): from 14 s (192 k-points, light settings) to 29 s (432 k-points) on 4 vCPUs (AMD EPYC), summing to 1.8 min.", "r²SCAN relaxation (10 atoms, 196 k-points, 5 steps): 12 s on 16 vCPUs (AMD EPYC).", "r²SCAN single point with band energies (10 atoms, 256 k-points, bands at 121 k-points): 20 s on 16 vCPUs (AMD EPYC).", "Together these used 17 vCPU-minutes."]}}